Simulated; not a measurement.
{"formula": "Ni4Cu7Zn", "space_group": "P-1", "property": "relaxed structure and formation energy", "method": {"name": "r²SCAN", "program": "dft", "known_error": "On alloys and other crystals with few anions or none in our tests, it missed measured formation enthalpies by 0.05 eV per atom and volumes by 1.5% on average. Its competing phases and elements may have used any of our builds. Put on one zero, their energies agreed within 0.13 meV per atom in nine of ten, but about one magnetic run in fifty ended in another state."}, "notes": ["A learned potential took the relaxation's first steps, and DFT finished it. No distortion of lower symmetry was looked for, except any that an order of spins or orbitals brings, so the crystal may be unstable against one.", "The hull is built from a list of measured and predicted phases of these elements, in the same method. Most of those were relaxed by a learned potential and then loosely by DFT, which in a few left the potential's cell as it was.", "In our tests the cohesive energies of 22 transition metals missed by 0.4 eV per atom on average, and a compound carries its elements' errors in proportion.", "The states at the Fermi level are averaged over about 0.1 eV.", "A label such as Ni1 counts that element's sites, in the structure's order.", "The formation energy is relative to ferromagnetic fcc Ni, fcc Cu and hcp Zn.", "Our list of phases has no other structure of this formula, so none was compared."], "values": {"formation_energy_eV_per_atom": 0.002, "energy_above_hull_meV_per_atom": 45, "cohesive_energy_eV_per_atom": 3.94, "band_gap_eV": 0.0, "states_at_fermi_level_per_eV_per_atom": 0.59, "unenhanced_sommerfeld_coefficient_mJ_per_K2_per_mol_of_atoms": 1.38, "density_g_per_cm3": 9.24, "volume_Å3_per_atom": 11.16, "magnetic_order": "none", "dimensions_of_bonding": 3, "is_polar": false, "nearest_neighbours_Å": {"Cu–Cu": 2.47, "Ni–Cu": 2.48, "Ni–Ni": 2.49, "Ni–Zn": 2.5}, "neighbours": {"Ni1": "3 Ni (2 at 2.49 and 1 at 2.50 Å) and 9 Cu at 2.49 to 2.53 Å [cuboctahedron]", "Ni2": "8 Cu at 2.48 to 2.53 Å, 3 Ni (1 at 2.49, 1 at 2.50 and 1 at 2.52 Å) and 1 Zn at 2.50 Å [cuboctahedron]", "Cu1": "6 Cu (2 at 2.49, 2 at 2.50 and 2 at 2.51 Å), 4 Ni (2 at 2.51 and 2 at 2.52 Å) and 2 Zn at 2.51 Å [cuboctahedron]", "Cu2 and Cu3": "5 Cu at 2.47 to 2.54 Å, 6 Ni at 2.48 to 2.53 Å and 1 Zn at 2.53 to 2.54 Å [cuboctahedron]", "Cu4": "7 Cu at 2.48 to 2.55 Å, 3 Ni (1 at 2.49, 1 at 2.50 and 1 at 2.53 Å) and 2 Zn at 2.51 and 2.52 Å [cuboctahedron]", "Zn": "2 Ni at 2.50 Å and 10 Cu at 2.51 to 2.54 Å [cuboctahedron]"}, "lowest_mixture_of_other_formulas": [{"formula": "Cu", "share_of_atoms": 0.583}, {"formula": "Ni", "share_of_atoms": 0.25}, {"formula": "NiZn", "space_group": "P4/mmm", "share_of_atoms": 0.167, "formation_energy_eV_per_atom": -0.254, "structure_is_from": "the Materials Project"}], "energy_above_that_mixture_meV_per_atom": 45}, "structure": {"cell": {"a": 4.335, "b": 5.029, "c": 6.63, "alpha": 100.29, "beta": 109.27, "gamma": 90.16}, "sites": [["Ni", "2i", 0.163, 0.9138, 0.665], ["Ni", "2i", 0.335, 0.3325, 0.3329], ["Cu", "1a", 0, 0, 0], ["Cu", "2i", 0.1681, 0.4158, 0.6636], ["Cu", "2i", 0.3348, 0.8362, 0.3368], ["Cu", "2i", 0.4992, 0.2464, 0.0006], ["Zn", "1c", 0, 0.5, 0]], "relaxed_in": "r²SCAN", "before_relaxation": {"source": "a calculated one from the Alexandria database", "space_group": "P-1", "cell": {"a": 4.403, "b": 5.093, "c": 6.707, "alpha": 100.04, "beta": 109.1, "gamma": 90.35}, "sites": [["Ni", "2i", 0.1639, 0.9128, 0.6651], ["Ni", "2i", 0.3341, 0.3337, 0.3331], ["Cu", "1a", 0, 0, 0], ["Cu", "2i", 0.1691, 0.4148, 0.6635], ["Cu", "2i", 0.334, 0.8372, 0.3368], ["Cu", "2i", 0.4989, 0.246, 0.0006], ["Zn", "1c", 0, 0.5, 0]]}}, "notes_on_the_results": {"notes": ["The relaxed crystal is itself among the listed phases, one from Alexandria.", "No lower state came from starting with parallel or opposed spins. The first, coarse run had moments, which died in the relaxation."]}, "run_times": {"relaxation_and_ground_state": ["The learned potential PET-OMat, first guess at the structure, which DFT may not use (12 atoms): 6 s on 4 vCPUs (AMD EPYC).", "r²SCAN single point (12 atoms, 72 k-points, spin-polarised): 38 s on 4 vCPUs (Intel Xeon).", "r²SCAN single point, 11 runs: from 11 s (12 atoms, 240 k-points, light settings) to 1.9 min (24 atoms, 120 k-points, spin-polarised, light settings) on 16 vCPUs, summing to 6.3 min.", "r²SCAN relaxation, 2 runs (12 atoms, 280 k-points, spin-polarised): 80 s (5 steps) and 87 s (6 steps) on 16 vCPUs (Intel Xeon).", "r²SCAN single point with band energies (12 atoms, 384 k-points, bands at 868 k-points): 52 s on 16 vCPUs (Intel Xeon).", "Together these used 2.7 vCPU-hours."]}}